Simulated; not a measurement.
{"material": "P6₃/mcm Sc₅Ge₃(10-11) on Fddd TiGe₂(111)", "family": "joints between two conductors", "design": {"substrate": "TiGe2", "film": "Sc5Ge3", "fit": 1}, "method": "One abrupt interface between two stoichiometric slabs in vacuum, at 0 K, with the film strained to the substrate. Indices are on the axes of each space group's standard setting. Each crystal was relaxed beforehand in r²SCAN+rVV10 in VASP. The learned potential PET-MAD ranked its faces and endings, and with D3 chose the arrangement, and but for magnetic metals and some other magnets set the film's thinning and inner displacements and each slab's far face, which DFT holds as they are. r²SCAN+rVV10 in our DFT code (PAW, 480 eV, dipole correction) relaxed up to 6 Å on each side of the interface, and the same atoms of each slab alone, for up to three pairs of endings. The values are those of the pair with the highest work of separation less the cost of its two cuts, which is the potential's less what the bare slabs gain in DFT.", "check_against_measurements": {"summary": "The works were compared with published values for 30 pairs. The 6 pairs of solid elements, whose values rest on estimated surface energies, were 0.27 J/m² off (root mean square), but the 24 of a metal on a carbide, nitride or boride, mostly measured as liquid drops and then raised by 28% (the median by which the solid metals' calculated surface energies exceed their liquids' measured surface tensions), were 1.3 J/m² too high on average, and their differences hardly beat predicting none (1.15 against 1.26 J/m²). The work functions of 41 faces, nearly all of elements, were 0.31 eV off, and 0.11 eV too low on average. Works between other compounds, and the distance, are unchecked. About a fifth of the library was added after this comparison: most of its magnets, ordered alloys and semimetals, every crystal of over 24 atoms, and those with Pr, Nd or a noble gas.", "properties": {"work of separation": {"bar": "missed, with an error in a change of 1.18 J/m², against a bar of 0.45 and 1.44 for predicting no change", "least_change_taken_as_resolved": "1.45 J/m²"}, "contact potential": {"bar": "missed, with an error in a change of 0.41 eV, against a bar of 0.30 and 0.82 for predicting no change", "least_change_taken_as_resolved": "0.45 eV"}}}, "warnings": ["Nothing tests how far the two crystals would react in time, or whether this interface could be grown. Other faces, endings or oxygen contents can give very different values."], "caution": "Some of these results are doubtful; see the notes after them.", "substrate": {"formula": "TiGe2", "space_group": "Fddd", "lattice_lengths_A": [5.016, 8.589, 8.74], "face": "(111)", "cells_in_the_ending": 1, "outer_planes_before_relaxing": "Ge, Ge at 1.0 Å, Ti at 1.3 Å, Ti at 2.3 Å", "on_the_relaxed_bare_face": "each element's outermost atom lies at a depth of 0.0 Å for Ge and 1.1 Å for Ti", "bare_work_function_eV": 4.45}, "film": {"formula": "Sc5Ge3", "space_group": "P6_3/mcm", "lattice_lengths_A": [7.926, 7.926, 5.889], "face": "(10-11)", "cells_in_the_ending": 1, "outer_planes_before_relaxing": "ScGe, Sc₂ at 0.7 Å, ScGe at 1.4 Å, ScGe at 1.9 Å", "on_the_relaxed_bare_face": "each element's outermost atom lies at a depth of 0.0 Å for Sc and 0.2 Å for Ge", "note": "The lattice lengths are the unstrained crystal's, and the bare levels the strained film's.", "bare_work_function_eV": 3.32}, "fit": "1 cell of Sc₅Ge₃(10-11) on 3 of TiGe₂(111), with [1-210] along [2-1-1], in 72.8 Å² and 102 atoms; the film is strained by +1.8% and −0.3% in the plane and −0.2% along its normal", "values": {"work_of_separation_J_per_m2": 2.51, "shortest_distance_across_A": 2.46, "contact_potential_eV": -1.13}, "standard_errors": {"work_of_separation_J_per_m2": 0.01, "contact_potential_eV": 0.19, "shortest_distance_across_A": 0.08}, "definitions": {"work_of_separation_J_per_m2": "The energy to part the interface into two relaxed slabs, with the film still strained.", "shortest_distance_across_A": "The shortest distance between an atom of the substrate and one of the film.", "contact_potential_eV": "The film's work function less the substrate's, on the bare faces that join.", "standard_errors": "Rough allowances for tied endings, a field in a slab, charge in r²SCAN's bands or a semimetal's gap on the k-mesh. They aren't statistical, and leave out the method's own error."}, "search": ["the learned potential PET-MAD, with D3's dispersion, relaxed 48 placings of 3 pairs of endings, and has a work of separation of 2.55 J/m² for this one", "TiGe₂ ends, before relaxing and in one cell of its face, in Ge, Ge at 1.0 Å, Ti at 1.3 Å, Ti at 2.3 Å", "Sc₅Ge₃ ends, before relaxing and in one cell of its face, in ScGe, Sc₂ at 0.7 Å, ScGe at 1.4 Å, ScGe at 1.9 Å"], "other_endings": ["in the same DFT with Sc₅Ge₃ ending in ScGe, ScGe at 0.4 Å, Sc₂ at 1.1 Å, ScGe at 1.8 Å, which ranks 0.02 J/m² behind: contact potential −0.75 eV and work of separation 2.50 J/m², with a bare work function of 3.70 eV for Sc₅Ge₃ and Ge–Ge nearest across (its joined cell's furthest atom, of Ge, moved 2.63 Å; less sure, for a rearranged joined cell)", "in the same DFT with Sc₅Ge₃ ending in Sc, ScGe at 0.7 Å, ScGe at 1.2 Å, ScGe at 1.6 Å (the cut goes through a plane of Sc₂, and leaves it partly filled, with Sc), which ranks 0.31 J/m² behind: contact potential −1.05 eV and work of separation 2.21 J/m², with a bare work function of 3.40 eV for Sc₅Ge₃ and Ge–Ge nearest across (its joined cell's furthest atom, of Ge, moved 1.38 Å; less sure, for a rearranged joined cell)", "another pair of endings ties with the first, in this ranking or in the potential's alone, so its values could have come first"], "bonding": "shortest distance across 2.46 Å (Ge–Ge, the film's atom first); contacts within 1.17 times their covalent radii and 0.7 Å of both atoms' shortest: Ge–Ge 2.7 per nm² at 2.46–2.74 Å, Sc–Ge 19.2 per nm² at 2.60–3.10 Å, Ge–Ti 1.4 per nm² at 2.81 Å, Sc–Ti 5.5 per nm² at 3.05–3.30 Å", "structure": {"cell_A": [[6.238, 4.877, 0.0], [-8.681, 4.877, 0.0], [0.0, 0.0, 38.4]], "symbols": "Ge Ge Ti Ti Ge Ge Ge Ge Ti Ti Ge Ge Ge Ge Ti Ti Ge Ge Ge Ge Ti Ti Ge Ge Ge Ge Ti Ti Ge Ge Ge Ge Ti Ti Ge Ge Ge Ge Ti Ti Ge Ge Ge Ge Ti Ti Ge Ge Ge Ge Ti Ti Ge Ge Sc Ge Sc Ge Sc Sc Ge Sc Sc Ge Sc Ge Sc Sc Ge Sc Sc Ge Sc Ge Sc Sc Ge Sc Sc Ge Sc Ge Sc Sc Ge Sc Sc Ge Sc Ge Sc Sc Ge Sc Sc Ge Sc Ge Sc Sc Ge Sc", "substrate_atoms": 54, "positions_from_the_learned_potential_A": [[-2.41, 7.51, 6.84], [-0.98, 5.35, 7.48], [0.14, 7.7, 7.9], [-8.55, 4.83, 8.79], [-2.32, 7.08, 9.28], [-6.1, 4.21, 10.09], [0.16, 6.47, 10.44], [-2.36, 8.44, 11.45], [-2.37, 5.82, 11.74], [0.13, 7.73, 12.69], [0.03, 5.16, 13.04], [-2.55, 7.04, 14.02], [-7.42, 4.42, 14.24], [0.1, 6.42, 15.33], [-4.96, 3.85, 15.47], [-2.39, 5.74, 16.59], [-1.15, 8.09, 16.82], [-0.02, 5.64, 17.91], [1.3, 2.63, 6.84], [-5.95, 5.35, 7.48], [-4.84, 7.7, 7.9], [1.39, 4.83, 8.79], [1.39, 2.21, 9.28], [3.84, 4.21, 10.09], [-4.82, 6.47, 10.44], [1.35, 3.56, 11.45], [-7.34, 5.82, 11.74], [-4.87, 7.77, 12.69], [-4.93, 5.2, 13.13], [1.22, 2.22, 13.98], [2.65, 4.32, 14.51], [-4.85, 6.41, 15.93], [-3.59, 8.7, 15.73], [-7.36, 5.79, 16.38], [2.18, 3.2, 17.18], [-7.6, 5.26, 18.79], [-3.68, 2.63, 6.84], [4.0, 5.35, 7.48], [-1.13, 2.83, 7.9], [-3.58, 4.83, 8.79], [-3.59, 2.21, 9.28], [-1.13, 4.21, 10.09], [-1.11, 1.59, 10.44], [-3.62, 3.56, 11.45], [2.61, 5.82, 11.74], [-1.15, 2.87, 12.72], [4.98, 5.19, 13.12], [-3.69, 2.12, 14.02], [-2.41, 4.44, 14.35], [-1.19, 1.52, 15.6], [0.01, 3.85, 15.67], [2.44, 5.79, 16.59], [-2.62, 3.24, 16.9], [4.34, 4.28, 18.23], [-1.34, 0.84, 31.26], [2.52, 4.59, 31.56], [1.75, 7.17, 31.28], [-4.83, 4.94, 31.06], [0.3, 3.96, 30.34], [-7.13, 4.1, 30.14], [-2.19, 3.05, 29.86], [-2.63, 5.96, 29.9], [-5.72, 7.03, 29.61], [-3.44, 8.67, 29.29], [2.81, 5.53, 28.94], [0.05, 6.51, 29.09], [-0.1, 1.25, 28.23], [-4.57, 3.76, 28.23], [1.38, 3.44, 27.67], [-1.33, 4.45, 27.55], [-1.38, 7.84, 27.12], [-3.64, 6.08, 27.19], [4.02, 3.89, 26.76], [-2.42, 1.91, 26.64], [-6.11, 5.77, 26.1], [1.34, 5.88, 26.02], [-8.58, 4.86, 25.43], [-0.14, 2.87, 25.32], [-3.41, 3.78, 24.95], [-1.13, 5.57, 24.94], [-3.45, 7.23, 24.58], [2.54, 3.32, 24.46], [-0.19, 7.9, 23.9], [4.0, 5.52, 23.81], [-4.92, 5.23, 23.26], [1.05, 1.27, 23.17], [0.96, 4.77, 22.73], [-1.27, 2.96, 22.69], [-2.25, 5.67, 22.29], [-2.52, 8.53, 22.26], [-3.75, 2.69, 21.6], [-5.0, 7.61, 21.58], [0.03, 6.61, 20.88], [-6.36, 4.6, 21.0], [-1.06, 0.71, 20.68], [1.14, 2.4, 20.62], [-1.22, 4.04, 19.77], [-3.76, 5.26, 20.01], [1.92, 4.81, 19.62], [-2.27, 7.49, 19.37], [-2.7, 1.91, 18.98], [-5.09, 3.38, 18.47]], "relaxed_positions_A": [[-2.41, 7.51, 6.84], [-0.98, 5.35, 7.48], [0.14, 7.7, 7.9], [-8.55, 4.83, 8.79], [-2.32, 7.08, 9.28], [-6.1, 4.21, 10.09], [0.16, 6.47, 10.44], [-2.36, 8.44, 11.45], [-2.37, 5.82, 11.74], [0.12, 7.76, 12.69], [0.07, 5.18, 13.06], [-2.54, 7.08, 14.01], [-7.39, 4.44, 14.26], [0.11, 6.47, 15.36], [-4.95, 3.88, 15.48], [-2.38, 5.77, 16.58], [-1.17, 8.15, 16.88], [0.04, 5.54, 17.87], [1.3, 2.63, 6.84], [-5.95, 5.35, 7.48], [-4.84, 7.7, 7.9], [1.39, 4.83, 8.79], [1.39, 2.21, 9.28], [3.84, 4.21, 10.09], [-4.82, 6.47, 10.44], [1.35, 3.56, 11.45], [-7.34, 5.82, 11.74], [-4.88, 7.79, 12.7], [-4.9, 5.22, 13.14], [1.26, 2.24, 13.98], [2.63, 4.31, 14.58], [-4.88, 6.46, 15.97], [-3.56, 8.73, 15.74], [-7.38, 5.83, 16.37], [1.92, 3.2, 17.41], [-7.55, 5.22, 18.77], [-3.68, 2.63, 6.84], [4.0, 5.35, 7.48], [-1.13, 2.83, 7.9], [-3.58, 4.83, 8.79], [-3.59, 2.21, 9.28], [-1.13, 4.21, 10.09], [-1.11, 1.59, 10.44], [-3.62, 3.56, 11.45], [2.61, 5.82, 11.74], [-1.16, 2.88, 12.75], [4.99, 5.2, 13.14], [-3.67, 2.13, 14.04], [-2.45, 4.49, 14.33], [-1.22, 1.57, 15.57], [-0.01, 3.88, 15.61], [2.46, 5.82, 16.62], [-2.63, 3.29, 16.92], [4.24, 4.29, 18.24], [-1.36, 0.87, 31.32], [2.51, 4.62, 31.62], [1.74, 7.2, 31.34], [-4.84, 4.97, 31.12], [0.29, 3.99, 30.4], [-7.14, 4.13, 30.2], [-2.2, 3.08, 29.92], [-2.65, 5.99, 29.96], [-5.73, 7.06, 29.67], [-3.45, 8.7, 29.35], [2.8, 5.56, 29.0], [0.04, 6.54, 29.15], [-0.12, 1.28, 28.29], [-4.58, 3.79, 28.29], [1.37, 3.47, 27.73], [-1.34, 4.48, 27.61], [-1.39, 7.87, 27.18], [-3.65, 6.11, 27.25], [4.01, 3.92, 26.82], [-2.44, 1.94, 26.7], [-6.13, 5.8, 26.16], [1.33, 5.91, 26.08], [-8.6, 4.89, 25.49], [-0.15, 2.9, 25.38], [-3.42, 3.81, 25.01], [-1.14, 5.6, 25.0], [-3.46, 7.26, 24.64], [2.53, 3.35, 24.52], [-0.21, 7.93, 23.93], [4.0, 5.56, 23.83], [-4.93, 5.25, 23.28], [1.06, 1.31, 23.22], [0.94, 4.81, 22.8], [-1.26, 3.0, 22.72], [-2.27, 5.69, 22.32], [-2.54, 8.58, 22.32], [-3.75, 2.74, 21.64], [-5.01, 7.66, 21.63], [-0.0, 6.65, 20.93], [-6.37, 4.62, 21.01], [-1.01, 0.75, 20.67], [1.14, 2.47, 20.66], [-1.18, 4.08, 19.82], [-3.77, 5.26, 20.01], [1.93, 4.91, 19.72], [-2.35, 7.5, 19.39], [-2.67, 1.96, 18.99], [-5.11, 3.32, 18.48]], "largest_force_eV_per_A": 0.067}, "notes_on_the_results": {"warnings": ["The joined cell has rearranged, moving an atom of Ge in TiGe₂ by 2.7 Å, and another search could end elsewhere."]}, "run_times": ["structure search with the learned potential PET-MAD and D3 (102 atoms): 189 s on 16 vCPUs (AMD EPYC).", "r²SCAN+rVV10 relaxation of a slab in our DFT code, 7 runs (48 to 102 atoms): 43 to 308 s each on 16 vCPUs (AMD EPYC, Intel Xeon).", "r²SCAN+rVV10 single point of a slab in our DFT code, 7 runs (48 to 102 atoms): 39 to 237 s each on 16 vCPUs (AMD EPYC, Intel Xeon)."]}